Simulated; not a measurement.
{"title": "SiHCl₃(g) → SiHCl₂* + Cl*, at two neighbouring rebonded atoms at a step's foot (bare Si and bare Ge) on otherwise H-covered Si(001)-2×1 with rebonded SB steps", "sort": "dissociative adsorption", "process": "epitaxy on Si from the vapour, or its doping, pretreatment or contamination", "equation": "SiHCl₃(g) → SiHCl₂* + Cl*", "surface": "H-covered Si(001)-2×1 with rebonded SB steps: a strip of the top layer, three dimers long, that repeats every eight surface spacings. The steps cross its dimer rows, and the lower terrace's first atoms are bonded to their edges. Each dangling bond bears H, except at the reacting site. The site is two neighbouring rebonded atoms at a step's foot (Si and Ge), which are bare. What it costs to uncover a site isn't counted. In the equation, * marks a group on the surface.", "molecules": ["trichlorosilane"], "series": [{"series": "dissociative adsorption, as the face changes (reaction: SiHCl₃(g) → SiHCl₂* + Cl*; crystal: Si; cover of the other sites: H; site's atoms: Si and Ge)", "what_changes": "the face", "here": "(001)-2×1 with rebonded SB steps, at two neighbouring rebonded atoms at a step's foot (bare Si and bare Ge)"}, {"series": "dissociative adsorption, as the site's atoms change (reaction: SiHCl₃(g) → SiHCl₂* + Cl*; crystal: Si; face: (001)-2×1 with rebonded SB steps; cover of the other sites: H; site: two neighbouring rebonded atoms at a step's foot)", "what_changes": "the site's atoms", "here": "at two neighbouring rebonded atoms at a step's foot (bare Si and bare Ge)"}, {"series": "dissociative adsorption, as the reaction changes (crystal: Si; face: (001)-2×1 with rebonded SB steps; cover of the other sites: H; at two neighbouring rebonded atoms at a step's foot (bare Si and bare Ge))", "what_changes": "the reaction", "here": "SiHCl₃(g) → SiHCl₂* + Cl*"}], "method": {"slab": "The slab has 7 atomic layers, and was built at the bulk's r²SCAN+rVV10 lattice constants. Its lowest two layers are held, as is the underside's ending of H. The top's reconstruction and cover were chosen, and weren't tested against others. For this record DFT relaxed all but the 128 held atoms of the slab's 294 (GeSi₂₀₃H₉₀), in a periodic cell of 15.37 by 30.75 Å at 90° (4.73 nm²) that is 25 Å high.", "dft": "Plane-wave PAW DFT in our DFT code, with a cutoff of 510 eV (around which the plane waves fade out), the single k-point (0.25, 0.25), Gaussian smearing of 0.02 eV and a dipole correction. Each gas is one molecule in a box, at the same cutoff. Structures were converged on r²SCAN+rVV10's own forces, to 0.03 eV/Å unless a doubt says otherwise, by our optimiser, in which a learned potential only chooses the next point. Each energy is then a single point with a search for lower electronic states, magnetic ones included. The values in HSE06-D3(BJ), rev-vdW-DF2 and RPBE are such single points on r²SCAN+rVV10's structures, and not those methods' own minima or saddles. RPBE has no dispersion term, so can put a state that dispersion binds, as it does a large adsorbed molecule, far too high.", "search": "Paths were searched with the potential PET-MAD (PET-MAD-S 1.6, learned from r²SCAN without spin), with D3(BJ) added. From 2 choices of reacting atoms it relaxed 129 poses with the bonds half made, tried to climb from 19 of them to saddles, and drove the bonds from 10 other starts, and found 9 paths, repeats included. The choices were of these sorts: SiHCl₂ goes to the Si atom and Cl to the Ge atom; SiHCl₂ goes to the Ge atom and Cl to the Si atom. 3 of the lowest paths were then tried in DFT. The record gives one that runs downhill from the gas if there is one, and otherwise the lowest, preferring those without side reactions. Each saddle has a negative curvature in DFT, and was followed down on both sides. A lower path, or another reaction altogether, may exist. Any barrier between the gas and the path's start wasn't searched for in DFT.", "zero_point_terms": "They are harmonic, from the vibrations of 12 atoms at and around the reacting bonds, with all the others held. Each is for r²SCAN+rVV10's own states, and needn't suit a method whose value is between others."}, "known_errors": ["This sort of step missed our check against measurements. Against 3 measured activation energies of hydrides' and HCl's sticking on Si(001) and Ge(001), with zero-point terms added and the lowest of our mechanisms for each, r²SCAN+rVV10 was off by 0.33 eV on average (98% of their mean size), and too low in each. On the same structures the error was 0.26 eV (77%) in HSE06-D3(BJ), 0.21 eV (62%) in rev-vdW-DF2, 0.19 eV (57%) in RPBE. An apparent activation energy of sticking is only a rough measure of the saddle's energy from the gas.", "In 94 random steps of this kind, a second search with two to four times the tries found a path more than 0.1 eV lower, or one with no barrier, in 6, where barriers averaged 1.0 eV. Six slower ones hadn't ended, and neither search can find a mechanism that wasn't among its routes.", "On our structures, mostly of non-metals, VASP's single points repeated 133 of r²SCAN+rVV10's barriers to 0.008 eV on average (1% of their mean size), and 159 reaction energies to 0.012 eV (1%). A finer k-mesh moved such values by under 0.01 eV on average (under 1%), and by 0.17 eV at most.", "Energies are electronic ones, extrapolated to no smearing, with no zero-point, thermal or entropy terms and no spin–orbit coupling. They hold for this slab and coverage, and the slab's size wasn't varied for this case."], "reacting_bonds": {"site_and_mechanism": "SiHCl₂ goes to the Ge atom and Cl to the Si atom", "bonds_to_form": ["Si295–Ge24", "Cl296–Si23"], "bonds_to_break": ["Si295–Cl296"]}, "outcome": "One saddle was found on the path.", "values": [{"quantity": "barrier", "definition": "The energy of the saddle less that of the path's start.", "eV": {"r²SCAN+rVV10": 0.22, "HSE06-D3(BJ)": 0.24, "rev-vdW-DF2": 0.25, "RPBE": 0.1}, "agreement": "The slab's 3 methods with dispersion span 0.03 eV, or 14% of r²SCAN+rVV10's value.", "zero_point_term_to_add_eV": {"r²SCAN+rVV10": -0.02}}, {"quantity": "saddle's energy from the gas", "definition": "The energy of the saddle less that of the reactants apart. It's negative where the saddle lies below the gas's level.", "eV": {"r²SCAN+rVV10": -0.17, "HSE06-D3(BJ)": -0.39, "rev-vdW-DF2": -0.38, "RPBE": 0.37}, "agreement": "The slab's 3 methods with dispersion agree on the sign, and span 0.22 eV, or 129% of r²SCAN+rVV10's value. RPBE, without dispersion, has the opposite sign to r²SCAN+rVV10.", "zero_point_term_to_add_eV": {"r²SCAN+rVV10": -0.02}}, {"quantity": "reverse barrier", "definition": "The energy of the saddle less that of the path's end.", "eV": {"r²SCAN+rVV10": 2.12, "HSE06-D3(BJ)": 2.14, "rev-vdW-DF2": 1.89, "RPBE": 1.97}, "agreement": "The slab's 3 methods with dispersion span 0.25 eV, or 12% of r²SCAN+rVV10's value.", "zero_point_term_to_add_eV": {"r²SCAN+rVV10": -0.03}}, {"quantity": "largest rise", "definition": "Each method's own largest rise from one state to a later one, between the reactants and the products, among the states that it calculated. In r²SCAN+rVV10 it's from the path's start to the saddle.", "eV": {"r²SCAN+rVV10": 0.22, "HSE06-D3(BJ)": 0.24, "rev-vdW-DF2": 0.25, "RPBE": 0.37}, "agreement": "The slab's 3 methods with dispersion span 0.03 eV, or 14% of r²SCAN+rVV10's value.", "zero_point_term_to_add_eV": {"r²SCAN+rVV10": -0.02}}, {"quantity": "adsorption energy", "definition": "The energy of the path's start less that of the reactants apart. It's negative where the gas binds, before it reacts. Only places near the reacting sites were searched.", "eV": {"r²SCAN+rVV10": -0.39, "HSE06-D3(BJ)": -0.63, "rev-vdW-DF2": -0.63, "RPBE": 0.26}, "agreement": "The slab's 3 methods with dispersion agree on the sign, and span 0.24 eV, or 62% of r²SCAN+rVV10's value. RPBE, without dispersion, has the opposite sign to r²SCAN+rVV10.", "zero_point_term_to_add_eV": {"r²SCAN+rVV10": 0.0}}, {"quantity": "reaction energy", "definition": "The energy of the path's end less that of the reactants apart. It's negative where the step releases energy. The product is the minimum in which this path ends, and may not be the lowest.", "eV": {"r²SCAN+rVV10": -2.29, "HSE06-D3(BJ)": -2.53, "rev-vdW-DF2": -2.27, "RPBE": -1.6}, "agreement": "The slab's 3 methods with dispersion agree on the sign, and span 0.26 eV, or 11% of r²SCAN+rVV10's value. RPBE, without dispersion, has the same sign as r²SCAN+rVV10.", "zero_point_term_to_add_eV": {"r²SCAN+rVV10": 0.02}}, {"quantity": "reaction energy to the lowest product found", "definition": "The same equation's energy, to the lowest product of a separate search over sites and conformers, which a learned potential proposed and DFT relaxed. No path to that product was calculated. This case's series take this value. Its route or site, before it relaxed: SiHCl₂ goes to the Ge atom and Cl to the Si atom. In it Si23 is bonded to Cl296, Si55, Si54 and Si27; Ge24 is bonded to Si295, Si55, Si56 and Si28; Si295 is bonded to H299, Cl297, Cl298 and Ge24; Cl296 is bonded to Si23.", "eV": {"r²SCAN+rVV10": -2.44, "HSE06-D3(BJ)": -2.7, "rev-vdW-DF2": -2.42, "RPBE": -1.66}, "agreement": "The slab's 3 methods with dispersion agree on the sign, and span 0.28 eV, or 11% of r²SCAN+rVV10's value. RPBE, without dispersion, has the same sign as r²SCAN+rVV10."}], "rate_constants": {"about": "log₁₀ of rates in s⁻¹ over one saddle at one site, by harmonic transition-state theory. Each takes its method's energies, and r²SCAN+rVV10's quantum vibrations of the atoms that the zero-point terms cover, with those under 50 cm⁻¹ raised to that. The spread is that of the methods with dispersion. It isn't the whole error, since tunnelling, other paths, anharmonic motion and the other atoms' entropy are left out. None is given where a barrier is too low for the theory, or from a molecule that the method binds by under 3kT. They haven't been checked against measurements, and aren't rates of growth or etching.", "tables": [{"of": "From the gas over the saddle. It's for a free site and an ideal gas at 1 Torr, and holds while adsorbed molecules mostly desorb again. None is given where they would mostly fill the site.", "rates": [{"celsius": 400, "log10_per_second": {"r²SCAN+rVV10": 2.1, "HSE06-D3(BJ)": 3.7, "rev-vdW-DF2": 3.7, "RPBE": -1.9}, "spread_in_decades": 1.6}, {"celsius": 600, "log10_per_second": {"r²SCAN+rVV10": 2.0, "HSE06-D3(BJ)": 3.3, "rev-vdW-DF2": 3.2, "RPBE": -1.1}, "spread_in_decades": 1.3}, {"celsius": 800, "log10_per_second": {"r²SCAN+rVV10": 2.0, "HSE06-D3(BJ)": 3.0, "rev-vdW-DF2": 3.0, "RPBE": -0.5}, "spread_in_decades": 1.0}, {"celsius": 1000, "log10_per_second": {"r²SCAN+rVV10": 2.0, "HSE06-D3(BJ)": 2.9, "rev-vdW-DF2": 2.8, "RPBE": -0.1}, "spread_in_decades": 0.9}]}, {"of": "From the path's start over the saddle. The molecule can desorb instead, so this doesn't rank gases by how readily they react.", "rates": [{"celsius": 400, "log10_per_second": {"r²SCAN+rVV10": 10.4, "HSE06-D3(BJ)": 10.3, "rev-vdW-DF2": 10.2, "RPBE": null}, "spread_in_decades": 0.2}, {"celsius": 600, "log10_per_second": {"r²SCAN+rVV10": 10.8, "HSE06-D3(BJ)": 10.7, "rev-vdW-DF2": 10.6, "RPBE": null}, "spread_in_decades": 0.2}, {"celsius": 800, "log10_per_second": {"r²SCAN+rVV10": 11.0, "HSE06-D3(BJ)": 11.0, "rev-vdW-DF2": 10.9, "RPBE": null}, "spread_in_decades": 0.1}, {"celsius": 1000, "log10_per_second": {"r²SCAN+rVV10": 11.2, "HSE06-D3(BJ)": 11.1, "rev-vdW-DF2": 11.1, "RPBE": null}, "spread_in_decades": 0.1}]}, {"of": "Backwards from the path's end over the saddle.", "rates": [{"celsius": 400, "log10_per_second": {"r²SCAN+rVV10": -3.0, "HSE06-D3(BJ)": -3.1, "rev-vdW-DF2": -1.3, "RPBE": -1.9}, "spread_in_decades": 1.8}, {"celsius": 600, "log10_per_second": {"r²SCAN+rVV10": 0.6, "HSE06-D3(BJ)": 0.5, "rev-vdW-DF2": 1.9, "RPBE": 1.5}, "spread_in_decades": 1.4}, {"celsius": 800, "log10_per_second": {"r²SCAN+rVV10": 2.9, "HSE06-D3(BJ)": 2.8, "rev-vdW-DF2": 4.0, "RPBE": 3.6}, "spread_in_decades": 1.2}, {"celsius": 1000, "log10_per_second": {"r²SCAN+rVV10": 4.4, "HSE06-D3(BJ)": 4.4, "rev-vdW-DF2": 5.4, "RPBE": 5.1}, "spread_in_decades": 1.0}]}]}, "notes": ["HSE06-D3(BJ)'s values are less sure, since the program warned of the path's start (dispersion reference change)."], "states": {"about": "All of these are r²SCAN+rVV10's, unless a key names another method. An atom's number is its place in the cell, and a bonded neighbour is any atom within about 1.3 times the sum of the covalent radii, which at a saddle can be a mere contact. Energies count from the surface before the step, with any arriving gas far away. An imaginary wavenumber is from DFT's curvature along a direction that the optimiser's model gave, so its size is a lower limit. Stiff vibrations are the harmonic ones above 1300 cm⁻¹, of the atoms around the reacting bonds alone. Bader's charges are left out where their basins were doubtful, and on a slab with covalent bonds between like atoms, where their signs can mislead. Löwdin's are on another scale, and are too positive by the electrons that their orbitals miss, as their mean shows. Atoms' moments are Hirshfeld's. A slab's gap and edges are those of the whole thin slab at its k-points, surface states and underside included, so they aren't the material's own. Those points omit Γ, so they can overstate even the slab's gap, and serve only to compare states. Where a molecule has no bound empty level, its LUMO is a state of its box. The dipole is the whole cell's, and is positive where its positive end is on top.", "in_order": [{"state": "the surface before the step", "is": "a minimum", "bonded_neighbours_Å": {"Si23": "Si55 2.37, Si54 2.38, Si27 2.51", "Ge24": "Si55 2.44, Si56 2.44, Si28 2.58"}, "loewdin_charges_e": {"Si23": 0.04, "Ge24": -0.03, "mean of all atoms": 0.04}, "moments_muB": {"cell": 0.0, "Si23": -0.58, "Ge24": 0.53}, "gap_eV": {"r²SCAN+rVV10": 1.03, "HSE06-D3(BJ)": 1.36}, "band_edges_from_the_vacuum_eV": {"r²SCAN+rVV10": {"highest_filled": -5.07, "lowest_empty": -4.04}, "HSE06-D3(BJ)": {"highest_filled": -5.24, "lowest_empty": -3.88}}, "dipole_e_Å": 0.46}, {"state": "the arriving gas", "is": "a molecule of SiHCl₃", "lengths_Å": {"Si295–Cl296": 2.03}, "stiff_vibrations_per_cm": [2303], "bonded_neighbours_Å": {"Si295": "H299 1.47, Cl298 2.03, Cl296 2.03, Cl297 2.03", "Cl296": "Si295 2.03"}, "loewdin_charges_e": {"Si295": 1.09, "Cl296": -0.22, "mean of all atoms": 0.07}, "homo_lumo_gap_eV": {"r²SCAN+rVV10": 7.45, "HSE06-D3(BJ)": 8.21}}, {"state": "the path's start", "is": "a minimum", "energy_eV": -0.39, "lengths_Å": {"Si295–Ge24": 4.7, "Cl296–Si23": 2.78, "Si295–Cl296": 2.07}, "stiff_vibrations_per_cm": [2290], "bonded_neighbours_Å": {"Si23": "Si55 2.35, Si54 2.37, Si27 2.47", "Ge24": "Si55 2.49, Si56 2.52, Si28 2.69", "Si295": "H299 1.47, Cl297 2.02, Cl298 2.02, Cl296 2.07", "Cl296": "Si295 2.07"}, "loewdin_charges_e": {"Si23": 0.24, "Ge24": -0.2, "Si295": 1.05, "Cl296": -0.13, "mean of all atoms": 0.04}, "gap_eV": {"r²SCAN+rVV10": 1.05, "HSE06-D3(BJ)": 1.4}, "dipole_e_Å": 0.58}, {"state": "the saddle", "is": "a saddle", "energy_eV": -0.17, "lengths_Å": {"Si295–Ge24": 3.05, "Cl296–Si23": 2.51, "Si295–Cl296": 2.16}, "angles_deg": {"Cl296–Si295–Ge24": 86, "Si295–Cl296–Si23": 115}, "imaginary_wavenumber_per_cm": 97, "stiff_vibrations_per_cm": [2250], "bonded_neighbours_Å": {"Si23": "Si55 2.35, Si54 2.39, Si27 2.50, Cl296 2.51", "Ge24": "Si55 2.47, Si56 2.51, Si28 2.63", "Si295": "H299 1.47, Cl297 2.03, Cl298 2.07, Cl296 2.16", "Cl296": "Si295 2.16, Si23 2.51"}, "loewdin_charges_e": {"Si23": 0.27, "Ge24": -0.21, "Si295": 0.98, "Cl296": -0.1, "mean of all atoms": 0.04}, "gap_eV": {"r²SCAN+rVV10": 1.2, "HSE06-D3(BJ)": 1.58}, "dipole_e_Å": 0.39}, {"state": "the path's end", "is": "a minimum", "energy_eV": -2.29, "lengths_Å": {"Si295–Ge24": 2.38, "Cl296–Si23": 2.08, "Si295–Cl296": 4.51}, "stiff_vibrations_per_cm": [2210], "bonded_neighbours_Å": {"Si23": "Cl296 2.08, Si54 2.39, Si55 2.39, Si27 2.51", "Ge24": "Si295 2.38, Si55 2.43, Si56 2.45, Si28 2.56", "Si295": "H299 1.48, Cl298 2.05, Cl297 2.06, Ge24 2.38", "Cl296": "Si23 2.08"}, "loewdin_charges_e": {"Si23": 0.39, "Ge24": -0.11, "Si295": 0.82, "Cl296": -0.23, "mean of all atoms": 0.04}, "gap_eV": {"r²SCAN+rVV10": 1.42, "HSE06-D3(BJ)": 1.85}, "dipole_e_Å": 0.16}]}, "structures": {"about": "Positions in Å of the reacting groups and the atoms that hold them, with the vacuum along +z. The slab is periodic in its plane, so two bonded atoms may be printed a cell apart. The minima and saddles are r²SCAN+rVV10's.", "the path's start": "Si23 7.77 10.76 13.36; Ge24 11.53 10.48 14.18; Si27 7.76 13.23 13.52; Si28 11.47 13.11 13.64; Si54 5.73 9.85 12.55; Si55 9.76 9.82 12.55; Si56 13.39 9.88 12.60; Si295 7.78 8.20 15.89; Cl296 7.89 10.26 16.09; Cl297 8.76 7.35 17.44; Cl298 5.82 7.71 15.90; H299 8.41 7.88 14.60", "the saddle": "Si23 7.79 10.71 13.44; Ge24 11.45 10.54 14.07; Si27 7.77 13.20 13.53; Si28 11.46 13.13 13.61; Si54 5.74 9.84 12.58; Si55 9.73 9.84 12.44; Si56 13.38 9.87 12.61; Si295 9.99 8.77 16.08; Cl296 8.31 10.08 15.81; Cl297 11.30 9.53 17.44; Cl298 9.03 7.31 17.18; H299 10.36 8.02 14.87", "the path's end": "Si23 7.67 10.65 13.72; Ge24 11.51 10.61 13.78; Si27 7.74 13.15 13.57; Si28 11.47 13.17 13.58; Si54 5.74 9.88 12.54; Si55 9.58 9.82 12.54; Si56 13.48 9.88 12.52; Si295 12.06 9.70 15.91; Cl296 7.57 10.01 15.69; Cl297 12.75 11.25 17.08; Cl298 10.58 8.69 16.90; H299 13.18 8.74 15.76"}, "run_times": ["relaxations with the learned potential PET-MAD and D3(BJ) (294 atoms): 78 s on 8 vCPUs (Intel Xeon).", "r²SCAN+rVV10 relaxation in our DFT code, with the learned potential PET-MAD choosing the steps, 7 runs (294 atoms): 326 to 1,632 s each on 16 vCPUs (AMD EPYC, Intel Xeon).", "a run of our DFT code that needed more memory, 10 runs (294 to 299 atoms): 135 to 602 s each on 16 vCPUs (AMD EPYC).", "r²SCAN+rVV10 single point in our DFT code, with a search for lower electronic states, 16 runs (294 to 299 atoms): 314 to 1,033 s each on 32 vCPUs (AMD EPYC, AMD EPYC 9755, Intel Xeon, Intel Xeon 6975P-C).", "search for the step's paths with the learned potential PET-MAD and D3(BJ) (299 atoms): 7,812 s on 16 vCPUs (AMD EPYC).", "r²SCAN+rVV10 relaxation of a molecule in our DFT code, with the learned potential PET-MAD choosing the steps (5 atoms): 15 s on 8 vCPUs (AMD EPYC).", "r²SCAN+rVV10 single point of a molecule in our DFT code, with a search for lower electronic states (5 atoms): 18 s on 8 vCPUs (AMD EPYC).", "r²SCAN+rVV10 search for saddles and their ends in our DFT code, with the learned potential PET-MAD choosing the steps (299 atoms): 4,949 s on 32 vCPUs (AMD EPYC).", "r²SCAN+rVV10 relaxation in our DFT code, with the learned potential PET-MAD choosing the steps, 6 runs (299 atoms): 185 to 808 s each on 32 vCPUs (AMD EPYC).", "search for the lowest product with the learned potential PET-MAD and D3(BJ) (299 atoms): 1,125 s on 16 vCPUs (AMD EPYC).", "rev-vdW-DF2 single point in our DFT code, with a search for lower electronic states, 2 runs (294 to 299 atoms): 231 to 429 s each on 32 vCPUs (AMD EPYC 9755, Intel Xeon).", "RPBE single point in our DFT code, with a search for lower electronic states, 2 runs (294 to 299 atoms): 247 to 931 s each on 16 vCPUs (AMD EPYC).", "HSE06-D3(BJ) single point in our DFT code, with a search for lower electronic states (299 atoms): 50 s on one H100.", "ωB97M-V single point in our DFT code, with a search for lower electronic states (299 atoms): 254 s on one H100.", "rev-vdW-DF2 single point of a molecule in our DFT code, with a search for lower electronic states (5 atoms): 12 s on 8 vCPUs (AMD EPYC).", "RPBE single point of a molecule in our DFT code, with a search for lower electronic states (5 atoms): 7 s on 8 vCPUs (AMD EPYC).", "HSE06-D3(BJ) single point of a molecule in our DFT code, with a search for lower electronic states (5 atoms): 16 s on 8 vCPUs (AMD EPYC).", "HSE06-D3(BJ) single point in our DFT code, with a search for lower electronic states (294 atoms): 44 s on one H200.", "rev-vdW-DF2 single points on 3 structures in our DFT code, with a search for lower electronic states (299 atoms): 1,447 s on 32 vCPUs (Intel Xeon).", "RPBE single points on 3 structures in our DFT code, with a search for lower electronic states (299 atoms): 830 s on 16 vCPUs (Intel Xeon).", "HSE06-D3(BJ) single points on 3 structures in our DFT code, with a search for lower electronic states (299 atoms): 131 s on one H200.", "r²SCAN+rVV10 force constants by finite differences in our DFT code, 4 runs (294 to 299 atoms): 3,306 to 7,371 s each on 16 vCPUs (AMD EPYC).", "r²SCAN+rVV10 force constants by finite differences in our DFT code (5 atoms): 65 s on 8 vCPUs (AMD EPYC)."]}